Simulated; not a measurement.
{"formula": "PdAsO4", "space_group": "C2/c", "property": "relaxed structure and formation energy", "method": {"name": "r²SCAN", "program": "dft", "known_error": "On oxides and halides in our tests, it missed measured formation enthalpies by 0.07 eV per atom and volumes by 1% on average. Its competing phases and elements may have used any of our builds. Put on one zero, their energies agreed within 0.13 meV per atom in nine of ten, but about one magnetic run in fifty ended in another state."}, "notes": ["A learned potential took the relaxation's first steps, and DFT finished it. No distortion of lower symmetry was looked for, except any that an order of spins or orbitals brings, so the crystal may be unstable against one.", "The hull is built from a list of measured and predicted phases of these elements, in the same method. Most of those were relaxed by a learned potential and then loosely by DFT, which in a few left the potential's cell as it was.", "In our tests the cohesive energies of 22 transition metals missed by 0.4 eV per atom on average, and a compound carries its elements' errors in proportion.", "A label such as O1 counts that element's sites, in the structure's order.", "The formation energy is relative to fcc Pd (ferromagnetic in r²SCAN, unlike the real metal; the moments lower that metal by about 10 meV per Pd atom), black As (not its usual form) and O₂ molecules.", "Our list of phases has no other structure of this formula, so none was compared.", "Its gap is called direct or indirect in the zone of the magnetic cell, which is twice as large as the crystal's primitive cell and folds its bands.", "r²SCAN can choose the wrong magnetic order, or give one to a crystal that really has none."], "caution": "Some of these results are doubtful; see the notes after them.", "values": {"formation_energy_eV_per_atom": -0.816, "energy_above_hull_meV_per_atom": 116, "cohesive_energy_eV_per_atom": 3.87, "band_gap_eV": 0.3, "gap_is_direct": true, "least_direct_gap_eV": 0.3, "density_g_per_cm3": 4.57, "volume_Å3_per_atom": 14.86, "magnetic_order": "antiferromagnetic", "kind_of_order_is_decided_in_this_method": true, "net_moment_μB_per_formula_unit": 0.0, "dimensions_of_bonding": 3, "is_polar": false, "nearest_neighbours_Å": {"As–O": 1.69, "Pd–O": 1.92}, "neighbours": {"Pd": "4 O (2 at 1.92 and 2 at 2.00 Å) [PdO₄ square]", "As": "4 O (2 at 1.69 and 2 at 1.72 Å) [AsO₄ tetrahedron]", "O1": "1 As at 1.69 Å and 1 Pd at 2.00 Å (As–O–Pd 116°)", "O2": "1 As at 1.72 Å and 1 Pd at 1.92 Å (As–O–Pd 124°)"}, "lowest_mixture_of_other_formulas": [{"formula": "PdAs2O6", "space_group": "P-31m", "share_of_atoms": 0.75, "formation_energy_eV_per_atom": -1.092, "structure_is_from": "the Materials Project"}, {"formula": "PdO2", "space_group": "Pnnm", "share_of_atoms": 0.25, "formation_energy_eV_per_atom": -0.449, "structure_is_by_analogy": true}], "energy_above_that_mixture_meV_per_atom": 116}, "structure": {"cell": {"a": 8.072, "b": 5.688, "c": 7.819, "beta": 96.58}, "sites": [["Pd", "4c", 0.25, 0.25, 0], ["As", "4e", 0, 0.0705, 0.25], ["O", "8f", 0.021, 0.2355, 0.0746], ["O", "8f", 0.1755, 0.1034, 0.7837]], "relaxed_in": "r²SCAN", "before_relaxation": {"source": "a calculated one from the Alexandria database", "space_group": "C2/c", "cell": {"a": 8.12, "b": 6.225, "c": 7.838, "beta": 96.28}, "sites": [["Pd", "4c", 0.25, 0.25, 0], ["As", "4e", 0, 0.0564, 0.25], ["O", "8f", 0.0221, 0.2166, 0.0729], ["O", "8f", 0.1807, 0.0967, 0.7845]]}}, "notes_on_the_results": {"notes": ["Through its 4 O, Pd shares corners with 4 As. Through its 4 O, As shares corners with 4 Pd.", "Without a U, the gap in r²SCAN of a compound with moments on an open d shell can be several times too narrow."]}, "run_times": {"relaxation_and_ground_state": ["The learned potential PET-MAD, first guess at the structure, which DFT may not use (12 atoms): 11 s on 4 vCPUs (AMD EPYC).", "r²SCAN single point, 5 runs (12 atoms): from 12 s (108 k-points, light settings) to 27 s (128 k-points, spin-polarised, light settings) on 4 vCPUs (Intel Xeon), summing to 1.7 min.", "r²SCAN single point, 18 runs: from 5 s (24 atoms, 54 k-points, spin-polarised, light settings) to 43 s (48 atoms, 32 k-points, spin-polarised, light settings) on 16 vCPUs, summing to 4.5 min.", "r²SCAN relaxation, 7 runs: from 6 s (12 atoms, 108 k-points, spin-polarised, 2 steps) to 95 s (24 atoms, 96 k-points, spin-polarised, 9 steps) on 16 vCPUs, summing to 3.7 min.", "r²SCAN single point with band energies, 2 runs (24 atoms, 250 k-points, spin-polarised): 35 s (bands at 128 k-points) and 41 s (bands at 36 k-points) on 16 vCPUs.", "Together these used 2.6 vCPU-hours."]}}